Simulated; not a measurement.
{"subject": "Diffusion of one Al adatom on monolayer MoS₂ under 3% of biaxial tension", "series": ["Adatoms on monolayer MoS₂ under 3% of biaxial tension, in which the adatom changes", "Al adatoms on monolayer MoS₂, under strain, in which the biaxial strain changes"], "substrate": "The cell has Mo₁₆S₃₂ and one adatom, in 13.07 × 13.07 Å at 60°, and is 18.6 Å high. The sheet is free-standing, with no atom held, and its unstrained r²SCAN+rVV10 lattice constant is 3.172 Å. The clean slab was relaxed in each semilocal method, also from one random shake, which found nothing lower by over 0.02 eV.", "method": {"r²SCAN+rVV10": "Plane-wave PAW in the DFT code, with a cutoff of 450 eV (the middle of a smooth one), 2 × 2 k-points centred on Γ, Gaussian smearing of 0.01 eV extrapolated to zero, and a dipole correction. Spin is collinear, with a free moment. Each site and saddle is converged to 0.03 eV/Å on DFT's own forces, and each saddle's DFT curvature along its path is negative or nearly zero, unless a doubt says otherwise. Forces had an SCF tolerance of 1e-6 eV an atom, which is looser than the default. Each energy had the default, and the program's search for lower electronic states.", "rev-vdW-DF2": "Converged in the same way at its own lattice constant (-0.1%), with a cutoff of 420 eV. Its points began at r²SCAN+rVV10's, and it had no search of its own for other sites or paths.", "PBEsol": "Converged in the same way at its own lattice constant (-1.0%), with a cutoff of 420 eV. Its points began at r²SCAN+rVV10's, and it had no search of its own for other sites or paths.", "HSE06+D3(BJ)": "Single points on r²SCAN+rVV10's structures, at 420 eV, with the search for lower electronic states. D3 has its published weights, under which its coefficients can jump along a path, so the barriers are HSE06's without it. Only each route's highest saddle was repeated.", "search": "The learned potential PET-MAD-S v1.6.0, corrected to this case's 17 r²SCAN+rVV10 points, proposed the structures. From 6 unlike places it found 2 sites and traced 2 paths between sites. Exchange with the surface's atoms isn't covered. Every energy here is DFT's, but which sites a saddle joins, and the stability of each point in other directions, rest on that corrected potential.", "left_out": "The energies have no zero-point or thermal part, and no spin–orbit coupling. The cell is neutral, and the surface has no defects but those named."}, "known_errors": ["Against 87 measured barriers on flat faces, mostly of metals, r²SCAN+rVV10's median error is 26% (0.08 eV), more often too high than too low, which misses our mark of 20%. Between cases that share an adatom or a substrate and differ by over 0.1 eV, it has the right order in 169 of 186 pairs, with a mean error of 47% of the mean difference. The measurements have errors too, and those of different laboratories sometimes differ severalfold. Only 9 of them aren't on metals (Ge(001), Si(001), TiO2(110), graphene), and there the median error is 31% (0.09 eV), or 26% in PBEsol.", "Against 26 measured adsorption energies of metal atoms, nearly all on metals, r²SCAN+rVV10's median error is 26% (0.53 eV; always guessing the measured median gives 15%), and it binds too strongly in 21. That misses our mark of 10%.", "A harder search from other starts, begun on another potential, was made for 10 random cases of this sort. It changed 1 of 8 barriers by over 0.03 eV (+0.03 eV), and 1 more had a value in only one of the searches. Rearranged structures are only met by chance, and it met one over 0.1 eV below the usual search's lowest in none of those cases. In one its lowest site was 0.4 eV (15%) higher.", "In 5 random cases on sheets, a wider cell changed barriers by a mean of 0.01 eV (2% of their mean size) and at most 0.02 eV, and adsorption energies by a mean of 0.03 eV (1% of their mean size) and at most 0.08 eV. In 1 case the larger cell gave no barrier."], "meanings": "An adsorption energy is from the clean slab and the free atom, and is negative where the atom binds. A barrier for hopping is the highest saddle on the lowest route that was found from the adatom's lowest site to a copy of it, less that site's energy. A structure counts as rearranged, and not as a site, if an atom of the slab has left its place, or if the adatom lies over 2 Å below where it would touch the slab from above (by covalent radii).", "doubts": ["Some of these results are doubtful; see the notes after them."], "energies_eV": {"barrier for hopping, in the easiest direction": {"r²SCAN+rVV10": 0.284, "rev-vdW-DF2": 0.247, "PBEsol": 0.304, "HSE06": 0.267}, "adsorption energy": {"r²SCAN+rVV10": -1.992, "rev-vdW-DF2": -1.906, "PBEsol": -2.017, "HSE06+D3(BJ)": -2.21}}, "agreement_between_methods": ["The barrier for hopping spans 0.057 eV among these 4 methods, or 21% of their mean size.", "The adsorption energy spans 0.304 eV among these 4 methods, or 15% of their mean size.", "They agree on the sign of each energy that more than one of them gives."], "rates_per_second": {"about": "At 25, 100, 250 and 400 °C, for crossing one copy of that saddle from the site that its barrier counts from, by transition-state theory with no tunnelling or recrossing. Every method takes r²SCAN+rVV10's prefactors, which treat the adatom alone, on a held slab, as a quantum harmonic oscillator. The prefactors haven't been checked against measurements, and an error of 0.1 eV in a barrier changes a rate 49-fold at 25 °C and 5.6-fold at 400 °C.", "hopping, in the easiest direction": {"prefactor": "4.4e12, 4.4e12, 4.3e12, 4.3e12 (from vibrations of 4.2, 4.2 and 5.6 THz at the site, and 4.2 and 5.6 THz across the saddle)", "r²SCAN+rVV10": "7.0e7, 6.4e8, 8.0e9, 3.2e10", "rev-vdW-DF2": "2.9e8, 2.0e9, 1.8e10, 6.1e10", "PBEsol": "3.2e7, 3.4e8, 5.1e9, 2.3e10", "HSE06": "1.3e8, 1.1e9, 1.2e10, 4.3e10", "fastest_over_slowest": "9.2, 5.9, 3.5, 2.7"}}, "routes_in_r²SCAN+rVV10": {"barrier for hopping, in the easiest direction": "Routes of this height span the whole plane. On the corrected potential one of them has 2 moves, of 1.9 and 1.9 Å, and advances by (1.6, 2.8) Å."}, "sites_and_saddles_in_r²SCAN+rVV10": {"lowest site": {"place": "the site above Mo", "nearest_neighbours_A": "3 S at 2.57, 1 Mo at 3.23", "height_over_the_clean_slab's_outermost_atom_A": 1.72, "most_displaced_atom_of_the_slab": "S, by 0.03 Å", "adatom's_Bader_charge_e": 1.02, "adatom's_Hirshfeld_moment_muB": -0.01, "cell's_moment_muB": 1.0, "atoms_around_the_adatom_A": "Al 0.00 0.00 0.00; S 1.66 0.96 -1.72; S 0.00 -1.92 -1.72; S -1.66 0.96 -1.71; Mo 0.00 0.00 -3.23; S 3.29 -1.90 -1.72; S 0.00 3.80 -1.72; S -3.29 -1.90 -1.72"}, "saddle of the hop": {"energy_over_the_lowest_site_eV": 0.284, "place": "0.6 Å from a hexagon's centre", "nearest_neighbours_A": "2 S at 2.53, 1 S at 3.15, 1 Mo at 3.62", "height_over_the_clean_slab's_outermost_atom_A": 1.88, "most_displaced_atom_of_the_slab": "Mo, by 0.04 Å", "adatom's_Bader_charge_e": 0.97, "adatom's_Hirshfeld_moment_muB": 0.0, "cell's_moment_muB": 1.0, "adatom's_rough_share_of_the_motion_along_the_path": 0.96, "atoms_around_the_adatom_A": "Al 0.00 0.00 0.00; S -1.66 -0.29 -1.89; S 1.66 -0.29 -1.89; S 0.00 2.54 -1.86; Mo 0.00 -1.25 -3.39; S 0.00 -3.14 -1.87; Mo 1.63 1.61 -3.40; Mo -1.63 1.61 -3.40"}, "other site 1": {"energy_over_the_lowest_site_eV": 0.225, "place": "a hexagon's centre", "nearest_neighbours_A": "3 S at 2.59", "height_over_the_clean_slab's_outermost_atom_A": 1.76, "most_displaced_atom_of_the_slab": "Mo, by 0.03 Å", "adatom's_Bader_charge_e": 1.03, "adatom's_Hirshfeld_moment_muB": 0.0, "cell's_moment_muB": 1.0, "atoms_around_the_adatom_A": "Al 0.00 0.00 0.00; S 1.65 -0.95 -1.76; S -1.65 -0.95 -1.75; S 0.00 1.91 -1.75; Mo 1.64 0.95 -3.28; Mo -0.01 -1.90 -3.28; Mo -1.65 0.95 -3.27; S 3.28 1.90 -1.76; S 0.00 -3.79 -1.76; S -3.29 1.90 -1.76"}}, "clean_surface": {"band_edges_on_a_Γ_centred_3x3_mesh_from_the_vacuum_eV": {"r²SCAN+rVV10": [-5.96, -4.88], "HSE06+D3(BJ)": [-6.21, -4.76]}, "the_same_at_the_k_points_of_the_adatom's_runs,_which_can_miss_the_edges": {"r²SCAN+rVV10": [-5.96, -4.68], "HSE06+D3(BJ)": [-6.21, -4.53]}}, "free_atom": {"moment_muB": {"r²SCAN+rVV10": 1.0, "rev-vdW-DF2": 1.0, "PBEsol": 1.0, "HSE06+D3(BJ)": 1.0}}, "notes_on_the_results": {"doubts": ["In r²SCAN+rVV10 the lowest site, saddle of the hop and other site 1 have partly filled or nearly touching levels, so the energy and moment there may depend on the cell and the k-mesh, and no polaron was sought.", "For the lowest site and saddle of the hop, the program warned in HSE06+D3(BJ) of excitonic instability.", "In HSE06+D3(BJ) the lowest site and saddle of the hop have partly filled or nearly touching levels, so the energy and moment there may depend on the cell and the k-mesh, and no polaron was sought."]}, "run_times": ["r²SCAN+rVV10 scan of a sheet's lattice constant in the DFT code (3 atoms): 13 s on 8 vCPUs (AMD EPYC).", "r²SCAN+rVV10 relaxation of a clean slab (48 atoms): 144 s on 16 vCPUs (AMD EPYC).", "search for sites and paths on the learned potential PET-MAD-S v1.6.0 (49 atoms): 75 s on 8 vCPUs (AMD EPYC).", "r²SCAN+rVV10 single points that steer the search in the DFT code, 3 runs (49 atoms): 81 to 157 s each on 16 vCPUs (AMD EPYC 9755, Intel Xeon).", "search for sites and paths on the learned potential PET-MAD-S v1.6.0, corrected to the DFT points so far, 2 runs (49 atoms): 89 to 103 s each on 8 vCPUs (AMD EPYC).", "r²SCAN+rVV10 points that settle a minimum, and its search for lower states, in the DFT code, 2 runs (49 atoms): 388 to 490 s each on 16 vCPUs (AMD EPYC, Intel Xeon).", "r²SCAN+rVV10 points that settle a saddle, and its search for lower states, in the DFT code (49 atoms): 713 s on 16 vCPUs (Intel Xeon).", "r²SCAN+rVV10 single point of a clean slab, with the search for lower states, in the DFT code (48 atoms): 347 s on 16 vCPUs (Intel Xeon).", "r²SCAN+rVV10 states of a free atom in the DFT code (1 atoms): 222 s on 8 vCPUs (AMD EPYC).", "r²SCAN+rVV10 single point of a clean slab, for its band edges, in the DFT code (48 atoms): 10 s on 32 vCPUs (AMD EPYC).", "r²SCAN+rVV10 single points for the adatom's vibrations in the DFT code, 2 runs (49 atoms): 128 to 349 s each on 16 vCPUs (AMD EPYC, Intel Xeon).", "rev-vdW-DF2 scan of a sheet's lattice constant in the DFT code (3 atoms): 16 s on 8 vCPUs (AMD EPYC).", "rev-vdW-DF2 relaxation of a clean slab, 2 runs (48 atoms): 19 to 127 s each on 16 vCPUs (AMD EPYC 9755, Intel Xeon 6975P-C).", "rev-vdW-DF2 single point of a clean slab, with the search for lower states, in the DFT code (48 atoms): 40 s on 16 vCPUs (AMD EPYC).", "rev-vdW-DF2 states of a free atom in the DFT code (1 atoms): 147 s on 8 vCPUs (AMD EPYC).", "rev-vdW-DF2 points that settle a minimum, and its search for lower states, in the DFT code, 2 runs (49 atoms): 96 to 300 s each on 16 vCPUs (AMD EPYC).", "rev-vdW-DF2 points that settle a saddle, and its search for lower states, in the DFT code (49 atoms): 140 s on 16 vCPUs (AMD EPYC).", "PBEsol scan of a sheet's lattice constant in the DFT code (3 atoms): 12 s on 8 vCPUs (AMD EPYC).", "PBEsol relaxation of a clean slab, 2 runs (48 atoms): 16 to 60 s each on 16 vCPUs (AMD EPYC 9755, Intel Xeon).", "PBEsol single point of a clean slab, with the search for lower states, in the DFT code (48 atoms): 49 s on 16 vCPUs (AMD EPYC 9755).", "PBEsol states of a free atom in the DFT code (1 atoms): 65 s on 8 vCPUs (AMD EPYC).", "PBEsol points that settle a minimum, and its search for lower states, in the DFT code, 2 runs (49 atoms): 160 to 481 s each on 16 vCPUs (Intel Xeon).", "PBEsol points that settle a saddle, and its search for lower states, in the DFT code (49 atoms): 122 s on 16 vCPUs (AMD EPYC).", "HSE06+D3(BJ) single point of a clean slab, with the search for lower states, in the DFT code (48 atoms): 27 s on one H100.", "HSE06+D3(BJ) states of a free atom in the DFT code (1 atoms): 56 s on 8 vCPUs (AMD EPYC).", "HSE06+D3(BJ) single point of a clean slab, for its band edges, in the DFT code (48 atoms): 8 s on one H100.", "HSE06+D3(BJ) single points, with the search for lower states, in the DFT code (49 atoms): 64 s on one H100."]}